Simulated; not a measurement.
{"formula": "ScCuBi2", "space_group": "P4/nmm", "property": "electric field gradients and quadrupole couplings", "method": {"name": "r²SCAN", "program": "dft", "known_error": "In our tests on 74 crystals, 83 quadrupole couplings of various elements lay typically 10% from the measured ones, and within 25% four times in five, though small ones can be far off."}, "notes": ["The gradients are for atoms at rest. Vzz is the tensor's principal value of largest size. A coupling is the size of eQVzz/h, for the isotope's tabulated quadrupole moment Q (Stone, IAEA, INDC(NDS)-0833, 2021, and for Bi arXiv:2503.19488). A site's number counts its element's sites in the structure's order. The gradients are calculated with harder PAW data than usual, which can change the gradients at elements other than Bi by about a tenth.", "Spin–orbit coupling is left out, which can move the gradients at and beside Bi. In our tests it moved some heavy elements' by next to nothing, and Bi's in Bi₂Se₃ by over half."], "caution": "Some of these results are doubtful; see the notes after them.", "structure": {"origin_choice": 2, "cell": {"a": 4.423, "c": 9.38}, "sites": [["Sc", "2c", 0.25, 0.25, 0.2384], ["Cu", "2a", 0.75, 0.25, 0], ["Bi", "2b", 0.75, 0.25, 0.5], ["Bi", "2c", 0.25, 0.25, 0.8292]], "relaxed_in": "r²SCAN", "starting_structure": "a calculated one from the Alexandria database"}, "values": {"sites": {"Sc": {"Vzz_1e21_V_per_m2": -0.94, "asymmetry": 0.0, "isotope": "45Sc", "quadrupole_coupling_size_MHz": 5.0, "highest_NQR_line_MHz": 1.07}, "Cu": {"Vzz_1e21_V_per_m2": null}, "Bi1": {"Vzz_1e21_V_per_m2": -49.3, "asymmetry": 0.0, "Vzz_axis": "along c", "isotope": "209Bi", "quadrupole_coupling_size_MHz": 503, "highest_NQR_line_MHz": 83.8}, "Bi2": {"Vzz_1e21_V_per_m2": 26.7, "asymmetry": 0.0, "Vzz_axis": "along c", "isotope": "209Bi", "quadrupole_coupling_size_MHz": 273, "highest_NQR_line_MHz": 45.5}}}, "ground_state": {"method": "r²SCAN", "program": "dft", "energy_above_hull_meV_per_atom": 162, "magnetic_order": "none"}, "notes_on_the_results": {"notes": ["In 10²¹ V/m², Vzz comes out as +0.01 (asymmetry 0.00) at Cu. That isn't given as a value, since it changes much with the k-points.", "By Löwdin's projections, Bi1's p orbital along the axis of Vzz holds 1.33 electrons, and the two across it 1.03 each on average; Bi2's p orbital along the axis of Vzz holds 1.23 electrons, and the two across it 1.34 each on average. These counts move charge from anions to cations, so they compare only between sites with like neighbours, and to about 0.03 electron. In our tests such counts followed large changes of a gradient, but not always those of about 10%.", "At Sc, a coarser mesh of k-points may change the gradient by up to a quarter, or by 0.04 × 10²¹ V/m² where it is small."]}, "run_times": {"this_property": ["r²SCAN single point with electric field gradients (8 atoms, 2,028 k-points, 800 eV cutoff): 35 s on 16 vCPUs (AMD EPYC).", "r²SCAN single point with electric field gradients (8 atoms, 1,000 k-points, 800 eV cutoff): 1.9 min on 4 vCPUs (Intel Xeon).", "r²SCAN single point (8 atoms, 486 k-points): 41 s on 4 vCPUs (Intel Xeon).", "Together these used 20 vCPU-minutes."]}}